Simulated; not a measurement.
{"formula": "Cu2CoGeSe4", "space_group": "Pmn2_1", "property": "orbital make-up of the electronic states", "method": {"name": "r²SCAN, with Löwdin's projections of the states", "program": "our DFT code", "known_error": "In our tests on 61 crystals, our DFT code and VASP agreed within 0.05 eV on a centre and 1 point on a share nine times in ten, but another choice of orbitals often changes a share by 10 to 60% of itself, and typically moves a centre by 0.1 eV, or by 0.3 for an early metal's d and 0.7 for a metal's p."}, "notes": ["Our DFT code projects the states on free atoms' orbitals, made orthogonal by Löwdin's method, and our own script averages over energy, so counts and shares are approximate.", "A shell's centre is the mean energy of the middle 80% of its filled states, over all its element's atoms, and its marks are the means around their 10% and 90% points. Its count includes its share of the bonds, so a formally empty shell has one too.", "Energies are from the valence-band top, and states are counted down to −12 eV, or −17 for Ge 4s, Ge 4p and Se 4p. A shell may have gaps between its marks, so its centre is a mean and needn't be a level. Weight in a distant band can pull a mark far out, and the centre too.", "The shares of the highest filled and the lowest empty state are means over any states that are degenerate with them. Those within 0.3 eV can differ, since a flatter band nearby can outweigh that state.", "The rest of the states lies in shells that aren't named, such as most elements' outer s, or in no orbital, as between the atoms. Most metals' empty p shells aren't projected on, so their neighbours' counts and shares take in part of that weight.", "These states are calculated without spin–orbit coupling, which would split Se 4p.", "The remaining notes are on the crystal's structure and ground state.", "r²SCAN can choose the wrong magnetic order, or give one to a crystal that really has none."], "caution": "The crystal's structure or ground state is in some doubt; see the notes after the results.", "values": {"filled_shells": {"Cu 3d": {"electrons_per_atom": 9.7, "centre_eV": -2.03, "lower_mark_eV": -3.8, "upper_mark_eV": -0.9}, "Co 3d": {"electrons_per_atom": 7.5, "centre_eV": -2.82, "lower_mark_eV": -4.8, "upper_mark_eV": -1.0}, "Ge 4s": {"electrons_per_atom": 1.4, "centre_eV": -10.0, "lower_mark_eV": -14.8, "upper_mark_eV": -5.4}, "Ge 4p": {"electrons_per_atom": 2.2, "centre_eV": null, "lower_mark_eV": null, "upper_mark_eV": -1.8}, "Se 4p": {"electrons_per_atom": 4.7, "centre_eV": -3.81, "lower_mark_eV": -6.0, "upper_mark_eV": -0.9}}, "shares_within_0.3_eV_of_the_valence_band_top_percent": {"Se 4p": 46, "Cu 3d": 35, "Co 3d": 14, "Ge 4p": 1, "the rest": 3}, "shares_within_0.3_eV_of_the_conduction_band_bottom_percent": {"Co 3d": 54, "Se 4p": 23, "Ge 4s": 6, "Cu 3d": 5, "Ge 4p": 3, "the rest": 9}, "shares_of_the_highest_filled_state_percent": {"Se 4p": 47, "Cu 3d": 33, "Co 3d": 16, "Ge 4p": 1, "the rest": 3}, "shares_of_the_lowest_empty_state_percent": {"Co 3d": 28, "Se 4p": 27, "Ge 4s": 14, "Cu 3d": 4, "Ge 4p": 2, "the rest": 25}}, "structure": {"cell": {"a": 7.801, "b": 6.772, "c": 6.475}, "sites": [["Cu", "4b", 0.2513, 0.173, 0], ["Co", "2a", 0, 0.6598, 0.011], ["Ge", "2a", 0, 0.3339, 0.5075], ["Se", "2a", 0, 0.3284, 0.1345], ["Se", "2a", 0, 0.6646, 0.6366], ["Se", "4b", 0.2495, 0.8396, 0.1311]], "relaxed_in": "r²SCAN", "starting_structure": "a calculated one from the Materials Project"}, "ground_state": {"method": "r²SCAN", "program": "our DFT code", "energy_above_hull_meV_per_atom": 20, "magnetic_order": "antiferromagnetic"}, "notes_on_the_results": {"notes": ["Part of Ge 4p lies far down, among the s bands, which pull its lower mark down to −13.9 eV, and can pull its centre too, which comes out at −6.10 eV, so neither is given as a value.", "The remaining notes are on the crystal's structure and ground state.", "Another structure of this formula, one from the Materials Project in space group I-4, lies 17 meV per atom below the crystal.", "Without a U, the gap in r²SCAN of a compound with moments on an open d shell can be several times too narrow."]}, "run_times": {"this_property": ["Our DFT code, r²SCAN single point with density of states (32 atoms, 45 k-points, 288-point k-mesh for the density of states, spin-polarised): 19 min on 16 vCPUs (Intel Xeon)."]}}